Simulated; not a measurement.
{"material": "A free film of monoclinic (P2₁/c) HfO2 with (-111) faces, 6 layers of cations thick, at its crystal's own lattice, bare, doped with 1 × (2 La for Hf and 1 O vacancy) in the cell", "series": ["A free film of monoclinic (P2₁/c) HfO2 with (-111) faces, 6 layers of cations thick, at its crystal's own lattice, bare, doped with 1 × (a dopant's neutral group) in the cell. What changes is the dopant.", "A free film of a compound in the phase monoclinic (P2₁/c) with (-111) faces, 6 layers of cations thick, at its crystal's own lattice, bare, doped with 1 × (2 La for the host's cation and 1 O vacancy) in the cell. What changes is the compound.", "A free film of monoclinic (P2₁/c) HfO2 with (-111) faces, 6 layers of cations thick, at its crystal's own lattice, with both faces ended alike, doped with 1 × (2 La for Hf and 1 O vacancy) in the cell. What changes is the ending.", "A free film of monoclinic (P2₁/c) HfO2 with (-111) faces, 6 layers of cations thick, at its crystal's own lattice, bare, doped with 1 × (2 La for Hf and 1 O vacancy) in the cell. What changes is the cell, in which a larger one dilutes the dopants.", "A free film of HfO2, 6 layers of cations thick, with 4 in each, at its crystal's own lattice, doped with 1 × (2 La for Hf and 1 O vacancy) in the cell. What changes is the phase and its face."], "method": "Plane-wave PAW DFT in VASP 6.6.1, with static nuclei and a 600 eV cutoff, on a neutral periodic film of Hf22La2O47 with 14 Å of vacuum and a dipole correction. It was cut from the crystal's r²SCAN+rVV10 structure (indexed on a cell of 5.087, 5.183 and 5.249 Å at 90.0°, 99.3° and 90.0°), with a face of 6.693 × 7.262 Å at 63.7°. Energies are on a 1×2 k-mesh that is shifted off Γ. Levels are on a 2×2 one with Γ, which can miss a band's edge, and so are HSE06's energies, as differences from r²SCAN+rVV10's. One-shot HSE06 is HSE06's energy and levels on r²SCAN+rVV10's orbitals, without self-consistency. There is no vibrational energy, substrate or electrode. The cell has 24 cation sites, 4 in each layer, so the dopants aren't dilute. At each depth the learned potential PET-MAD, with an electrostatic term of ours, searched their sites and surroundings, from the undoped film's r²SCAN+rVV10 structure. The dopants stay in the named layers of cations, or for an anion beside them, and anything that only balances their charge may lie about a layer further. The middle is only 2 layers under a face's, so it isn't the bulk. It is both central layers, which dopants may share, so the sign of the vacuum's step there can depend on which the search took. r²SCAN+rVV10 relaxed the lowest few, with every atom free and steps from PET-MAD, and the other functionals' values are single points on the lowest that keeps the phase, or failing that the lowest. For the solution energy the undoped film takes up 2 cations of hexagonal La2O3 and gives off 2 cations of monoclinic HfO2. By our own mark, a doped film keeps its phase if the bonds of the half of its cations that lie furthest from the dopants are, as vectors, within 0.16 Å of the undoped film's on average.", "known_errors": ["r²SCAN+rVV10's segregation energies, against 4 estimated from annealed surfaces (Y in ZrO2 and Al2O3, Ca in MgO and Mg in Al2O3): 143% off on average (our mark is 50%), and 3 are too large in size; 4 of 4 have the right sign. This missed our marks. Their trends across dopants, and the solution energies, are unchecked.", "The crystals' ionisation energies in HSE06, one-shot or self-consistent, against 9 from photoemission on oxides and GaN: 7% off on average (our mark is 10%), and 3 are too large in size; the changes between them are 71% off (mark 50%), and 24 of 27 go the right way. This missed our marks.", "A search with twice the effort, from another seed, found a lower form, by over 0.05 eV a cell, in 3 of 35 of the dopants' depths that keep their phase. The largest gain was 1.05 eV a cell, or 70% of their mean solution energy.", "In PBEsol, Quantum ESPRESSO's energies for each area differ from VASP's by 1.1% on average, in 82 of our bare films.", "On average over the 348 of our bare HfO2 films that had both, one-shot HSE06 differs from self-consistent HSE06 by 0.3% in the energy for each area, +0.05 eV (+0.6%) in the ionisation energy and +0.13 eV (+2.5%) in the gap.", "Another code, our DFT code, with its own PAW files, puts the polar, antipolar and tetragonal crystals' r²SCAN+rVV10 energies over the monoclinic's within 2.1 meV per cation of VASP's, and within 3.5%.", "A dopant's own empty level may be further off. One-shot gaps are wider than self-consistent ones by 10% in TiO2, 32% in CeO2, and within 5% of them in our other compounds that had both.", "A doped film often has several nearly tied forms, and which is lowest can change the vacuum's step by 1 eV, or as much as its whole size."], "doubts": ["Some of these results are doubtful; see the notes after them."], "thickness_at_the_crystal's_density_nm": 1.88, "segregation_energy_eV_per_La": {"about": "The film's energy with the dopants there, over that with them in its middle.", "in the top layer": {"r²SCAN+rVV10": -1.635, "r²SCAN": -1.64, "PBEsol": -1.53, "LDA": -1.558, "one-shot HSE06": -1.645, "methods_agree_on_the_sign": "yes"}, "in the second layer": {"r²SCAN+rVV10": -0.342, "r²SCAN": -0.304, "PBEsol": -0.336, "LDA": -0.432, "one-shot HSE06": -0.332, "methods_agree_on_the_sign": "yes"}}, "about_the_edges": "Against the vacuum beside each face. The film's own edges are its last filled and first empty levels, wherever in the film they lie.", "the_undoped_film's_own_edges_eV": {"r²SCAN+rVV10": {"top": {"ionisation_energy": 6.85, "electron_affinity": 2.66}, "bottom": {"ionisation_energy": 6.85, "electron_affinity": 2.66}, "gap": 4.19}, "one-shot HSE06": {"top": {"ionisation_energy": 7.6, "electron_affinity": 2.2}, "bottom": {"ionisation_energy": 7.6, "electron_affinity": 2.19}, "gap": 5.4}}, "about_the_sites": "Coordinations are Hoppe's effective ones, with their weighted bond lengths, and charges are Bader's. A vacancy's place is the undoped film's O site that is left over when the others are paired with the doped film's anions. Those often move so that two or more sites share the vacancy, and another of them, a few Å away, could then as well have been given.", "with_the_dopants": {"in the top layer": {"search": "PET-MAD relaxed 803 starts, of which 0 left the phase, and r²SCAN+rVV10 relaxed 1. Of PET-MAD's starts, 7 came from the forms that like dopants or hosts take.", "r²SCAN+rVV10_change_in_the_bonds_far_from_them_A": 0.01, "that_change_in_each_layer_from_the_top_A": [0.55, 0.09, 0.02, 0.01, 0.01, 0.0], "solution_energy_eV_per_La": {"r²SCAN+rVV10": -0.537, "r²SCAN": -0.517, "PBEsol": -0.533, "LDA": -0.638, "one-shot HSE06": -0.563, "methods_agree_on_the_sign": "yes"}, "change_from_the_undoped_film_in_the_top's_vacuum_over_the_bottom's_eV": {"r²SCAN+rVV10": -1.67, "r²SCAN": -1.68, "PBEsol": -1.61, "LDA": -1.63}, "the_film's_own_edges_eV": {"r²SCAN+rVV10": {"top": {"ionisation_energy": 5.17, "electron_affinity": 1.31}, "bottom": {"ionisation_energy": 6.84, "electron_affinity": 2.98}, "gap": 3.86}, "one-shot HSE06": {"top": {"ionisation_energy": 5.93, "electron_affinity": 1.02}, "bottom": {"ionisation_energy": 7.6, "electron_affinity": 2.69}, "gap": 4.91}}, "r²SCAN+rVV10_sites": [{"what": "La", "depth_under_the_top_layer_A": -0.31, "coordination": 5.9, "bond_A": 2.386, "bader_charge_e": 2.14}, {"what": "La", "depth_under_the_top_layer_A": -0.54, "distances_to_those_before_A": [3.62], "coordination": 4.9, "bond_A": 2.331, "bader_charge_e": 2.13}, {"what": "O vacancy", "depth_under_the_top_layer_A": -1.12, "distances_to_those_before_A": [3.65, 1.96]}]}, "in the second layer": {"search": "PET-MAD relaxed 848 starts, of which 0 left the phase, and r²SCAN+rVV10 relaxed 5. Of PET-MAD's starts, 11 came from the forms that like dopants or hosts take. The others ended +0.17, +0.18, +0.29 and +0.35 eV from this one.", "r²SCAN+rVV10_change_in_the_bonds_far_from_them_A": 0.03, "that_change_in_each_layer_from_the_top_A": [0.79, 0.67, 0.17, 0.05, 0.02, 0.02], "solution_energy_eV_per_La": {"r²SCAN+rVV10": 0.756, "r²SCAN": 0.818, "PBEsol": 0.661, "LDA": 0.488, "one-shot HSE06": 0.75, "methods_agree_on_the_sign": "yes"}, "change_from_the_undoped_film_in_the_top's_vacuum_over_the_bottom's_eV": {"r²SCAN+rVV10": 0.02, "r²SCAN": 0.01, "PBEsol": -0.02, "LDA": -0.02}, "the_film's_own_edges_eV": {"r²SCAN+rVV10": {"top": {"ionisation_energy": 6.85, "electron_affinity": 2.6}, "bottom": {"ionisation_energy": 6.83, "electron_affinity": 2.58}, "gap": 4.25}, "one-shot HSE06": {"top": {"ionisation_energy": 7.61, "electron_affinity": 2.13}, "bottom": {"ionisation_energy": 7.59, "electron_affinity": 2.11}, "gap": 5.48}}, "r²SCAN+rVV10_sites": [{"what": "La", "depth_under_the_top_layer_A": 3.02, "coordination": 7.3, "bond_A": 2.403, "bader_charge_e": 2.13}, {"what": "La", "depth_under_the_top_layer_A": 3.21, "distances_to_those_before_A": [3.6], "coordination": 7.0, "bond_A": 2.401, "bader_charge_e": 2.13}, {"what": "O vacancy", "depth_under_the_top_layer_A": -0.38, "distances_to_those_before_A": [4.87, 4.69]}]}, "in the middle": {"search": "PET-MAD relaxed 963 starts, of which 21 left the phase, and r²SCAN+rVV10 relaxed 5. Of PET-MAD's starts, 9 came from the forms that like dopants or hosts take. The others ended +0.00, +0.17, +0.17 and +0.17 eV from this one.", "r²SCAN+rVV10_change_in_the_bonds_far_from_them_A": 0.06, "that_change_in_each_layer_from_the_top_A": [0.01, 0.03, 0.23, 0.64, 0.21, 0.14], "solution_energy_eV_per_La": {"r²SCAN+rVV10": 1.098, "r²SCAN": 1.123, "PBEsol": 0.997, "LDA": 0.92, "one-shot HSE06": 1.082, "methods_agree_on_the_sign": "yes"}, "change_from_the_undoped_film_in_the_top's_vacuum_over_the_bottom's_eV": {"r²SCAN+rVV10": -0.36, "r²SCAN": -0.36, "PBEsol": -0.33, "LDA": -0.32}, "the_film's_own_edges_eV": {"r²SCAN+rVV10": {"top": {"ionisation_energy": 6.51, "electron_affinity": 3.26}, "bottom": {"ionisation_energy": 6.86, "electron_affinity": 3.61}, "gap": 3.25}, "one-shot HSE06": {"top": {"ionisation_energy": 7.26, "electron_affinity": 2.8}, "bottom": {"ionisation_energy": 7.61, "electron_affinity": 3.15}, "gap": 4.46}}, "r²SCAN+rVV10_sites": [{"what": "La", "depth_under_the_top_layer_A": 9.61, "coordination": 6.0, "bond_A": 2.357, "bader_charge_e": 2.11}, {"what": "La", "depth_under_the_top_layer_A": 9.36, "distances_to_those_before_A": [3.61], "coordination": 7.2, "bond_A": 2.447, "bader_charge_e": 2.14}, {"what": "O vacancy", "depth_under_the_top_layer_A": 9.71, "distances_to_those_before_A": [2.2, 1.61]}]}}, "r²SCAN+rVV10_structure_with_the_dopants_in_the_top_layer": {"cell_A": [[6.693, 0.0, 0.0], [3.221, 6.509, 0.0], [0.0, 0.0, 32.1]], "fractional_positions": {"O": "0.3253 0.4757 0.7817; 0.8282 0.9582 0.7770; 0.1030 0.1688 0.7714; 0.8200 0.5646 0.7606; 0.4794 0.1566 0.7240; 0.0548 0.6890 0.7156; 0.4566 0.7760 0.7114; 0.7976 0.2213 0.6885; 0.1448 0.3476 0.6762; 0.7174 0.8708 0.6659; 0.3956 0.5139 0.6538; 0.1237 0.8905 0.6434; 0.8001 0.5381 0.6277; 0.3578 0.0646 0.6224; 0.7191 0.1834 0.6099; 0.1011 0.5886 0.5880; 0.4570 0.7124 0.5777; 0.0161 0.2369 0.5710; 0.6991 0.8842 0.5577; 0.4222 0.2597 0.5437; 0.1047 0.9065 0.5301; 0.6635 0.4316 0.5233; 0.0193 0.5561 0.5116; 0.4052 0.9560 0.4915; 0.7614 0.0803 0.4795; 0.3207 0.6053 0.4727; 0.0026 0.2525 0.4594; 0.7257 0.6272 0.4454; 0.4085 0.2747 0.4324; 0.9671 0.7995 0.4256; 0.3241 0.9243 0.4140; 0.7056 0.3272 0.3930; 0.0675 0.4467 0.3818; 0.6231 0.9753 0.3751; 0.3087 0.6193 0.3620; 0.0298 0.9979 0.3481; 0.7161 0.6442 0.3344; 0.2706 0.1701 0.3272; 0.6291 0.2821 0.3153; 0.0192 0.6924 0.2959; 0.3710 0.8227 0.2852; 0.9253 0.3485 0.2786; 0.6017 0.9923 0.2549; 0.3342 0.3549 0.2463; 0.0342 0.0211 0.2355; 0.5678 0.5348 0.2319; 0.9465 0.6653 0.2183", "La": "0.2080 0.8261 0.7672; 0.7025 0.3038 0.7599", "Hf": "0.1585 0.3821 0.7430; 0.7208 0.8368 0.7310; 0.5168 0.2062 0.6595; 0.0440 0.6498 0.6493; 0.4746 0.7549 0.6468; 0.9934 0.2028 0.6384; 0.8180 0.5725 0.5611; 0.3439 0.0205 0.5536; 0.7773 0.1229 0.5477; 0.3031 0.5715 0.5392; 0.1237 0.9411 0.4632; 0.6482 0.3879 0.4552; 0.0802 0.4920 0.4499; 0.6048 0.9387 0.4418; 0.4264 0.3091 0.3660; 0.9516 0.7583 0.3576; 0.3888 0.8552 0.3513; 0.9068 0.3117 0.3441; 0.2490 0.1271 0.2633; 0.7390 0.6768 0.2628; 0.6883 0.2360 0.2543; 0.2021 0.6793 0.2459"}}, "notes_on_the_results": {"doubts": ["With the dopants in the second layer, the O vacancy has ended at or partly at the top face, so the values there include its own segregation."]}, "run_times": ["a crystal's r²SCAN+rVV10 relaxation in VASP, with steps from PET-MAD (12 atoms): 473 s on 16 vCPUs (AMD EPYC).", "a search of the faces with the learned potential PET-MAD, 2 runs (72 atoms): 205 to 261 s each on 16 vCPUs (AMD EPYC).", "a film's r²SCAN+rVV10 relaxation in VASP, with steps from PET-MAD, 17 runs (71 to 72 atoms): 786 to 2,365 s each on 16 vCPUs (AMD EPYC, Intel Xeon).", "a search of the dopants' sites with the learned potential PET-MAD, 12 runs (71 atoms): 301 to 1,599 s each on 32 vCPUs (AMD EPYC, Intel Xeon).", "a search of the dopants' sites with the learned potential PET-MAD, 6 runs (71 atoms): 58 to 121 s each on 8 vCPUs (AMD EPYC, Intel Xeon).", "a film's single points in VASP, in r²SCAN+rVV10, r²SCAN, PBEsol and the LDA, with Bader's charges by critic2, 4 runs (71 to 72 atoms): 1,076 to 1,992 s each on 16 vCPUs (AMD EPYC, Intel Xeon).", "a film's one-shot HSE06 single point in VASP, after one in r²SCAN+rVV10, 4 runs (71 to 72 atoms): 1,247 to 1,587 s each on 32 vCPUs (AMD EPYC, Intel Xeon).", "a crystal's single points in VASP, in r²SCAN+rVV10, r²SCAN, PBEsol and the LDA, with Bader's charges by critic2, 2 runs (5 to 12 atoms): 186 to 213 s each on 8 vCPUs (AMD EPYC).", "a crystal's one-shot HSE06 single point in VASP, after one in r²SCAN+rVV10, 3 runs (5 to 12 atoms): 135 to 283 s each on 8 vCPUs (AMD EPYC).", "a crystal's r²SCAN+rVV10 relaxation in VASP, with steps from PET-MAD (5 atoms): 461 s on 8 vCPUs (AMD EPYC).", "a crystal's single points in VASP, in r²SCAN+rVV10, r²SCAN, PBEsol and the LDA, with Bader's charges by critic2 (12 atoms): 176 s on 16 vCPUs (AMD EPYC)."]}